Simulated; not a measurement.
{"formula": "LaRu2Al2B", "space_group": "P4/mmm", "property": "phonon-limited electrical resistivity", "method": {"name": "Harmonic phonons and their coupling to the electrons by linear response in r²SCAN, without spin–orbit coupling, and then the Boltzmann equation, whose result our own script scales to the converged plasma energy", "program": "dft", "known_error": "In our tests it gave 0.35 to 1.6 times the measured resistivities of 37 compounds, and typically 0.85 times."}, "notes": ["The mesh of phonons stands for a supercell 11 Å wide. The electrons' smearing of 0.4 eV, with which the phonons were calculated, can hide a weak charge-density wave. For the sums over the Fermi surface, the phonons and their coupling were interpolated onto a much denser mesh.", "The resistivity that is given without an axis is the inverse of the conductivity's mean over directions, the mean free path is a mean too, and the plasma energy a root mean square.", "In our tests on 20 superconductors, λ in r²SCAN was typically 1.5 times the value inferred from experiment."], "caution": "Some of these results are doubtful; see the notes after them.", "values": {"resistivity_300K_microohm_cm": 28, "resistivity_by_axis_300K_microohm_cm": {"a": 34, "c": 21}, "resistivity_rise_300K_percent_per_K": 0.38, "resistivity_77K_microohm_cm": 3.8, "resistivity_of_8nm_wire_along_best_of_three_axes_300K_microohm_cm": 35, "current_weighted_mean_free_path_300K_nm": 9.1, "drude_lifetime_300K_fs": 18, "electronic_thermal_conductivity_by_wiedemann_franz_300K_W_per_m_K": 26, "plasma_energy_eV": 3.1, "plasma_energy_by_axis_eV": {"a": 2.8, "c": 3.6}, "root_mean_square_fermi_speed_1e6_m_per_s": 0.43, "states_of_both_spins_at_fermi_level_per_eV_per_atom": 0.32, "electron_phonon_coupling_lambda": 0.23, "transport_electron_phonon_coupling": 0.25, "phonon_energy_below_which_half_of_the_transport_coupling_lies_meV": 18, "phonon_energy_below_which_half_of_the_resistivity_at_77K_lies_meV": 14}, "structure": {"cell": {"a": 4.213, "c": 5.68}, "sites": [["La", "1a", 0, 0, 0], ["Ru", "2e", 0, 0.5, 0.5], ["Al", "2h", 0.5, 0.5, 0.2498], ["B", "1b", 0, 0, 0.5]], "relaxed_in": "r²SCAN", "starting_structure": "a measured one from the Crystallography Open Database"}, "ground_state": {"method": "r²SCAN", "program": "dft", "energy_above_hull_meV_per_atom": 0, "magnetic_order": "none"}, "notes_on_the_results": {"notes": ["In μΩ cm, the resistivity is 1207 times the transport coupling, λ_tr, over the square of the plasma energy in eV, times 0.92 for how fully 300 K excites the phonons, and times 0.96 for the rest: the current favours the states that scatter least, and the bands change within kT of the Fermi level. The rise with temperature and the value at 77 K are by Ziman's formula, which at 77 K lay 10 to 80% above the full Boltzmann equation in our tests.", "The wire is a square one along c, the best of three directions at right angles, whose walls scatter every electron diffusely. Wires in other directions may differ: in our two tests on cubic metals, they gave up to 7% more in NiAl, and about twice as much in ReO₃.", "The mean free path isn't scaled to the converged plasma energy, and its convergence with the mesh for the Fermi surface wasn't checked. With an eighth of the points on the mesh for the Fermi surface, the resistivity comes out 1% lower, and the wire's differs by 1%. The full mesh's density of states is within 3% of the converged one. The phonons' own mesh wasn't refined. At q = (0.5, 0, 0), q = (0.5, 0, 0.5), q = (0.5, 0.5, 0) and q = (0.5, 0.5, 0.5) in the reciprocal axes of the cell that is given, where a distortion would double the primitive cell, the phonons are merely interpolated, so an instability there could be missed."]}, "run_times": {"this_property": ["r²SCAN single point, 2 runs (6 atoms): 3 s (96 k-points) and 8 s (864 k-points) on 4 vCPUs (Intel Xeon 6975P-C).", "r²SCAN relaxation (6 atoms, 392 k-points, 3 steps): 5 s on 16 vCPUs (Intel Xeon).", "r²SCAN DFPT electron–phonon coupling with its ground state, Boltzmann resistivity and Eliashberg equations (6 atoms, 486 k-points, 18-point q-mesh, 9,216-point fine k- and q-mesh): 33 min on 60 vCPUs (Intel Xeon).", "Together these used 33 vCPU-hours."]}}